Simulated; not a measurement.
{"formula": "H3PO4", "space_group": "P2_1/c", "property": "an error bar on a formation energy", "method": {"name": "BEEF-vdW's ensemble, starting from the crystal as relaxed in r²SCAN+rVV10", "program": "VASP 6.6.1", "settings": {"compare": "elements"}, "run_in": "BEEF-vdW", "as_run": ["Energies in BEEF-vdW, by VASP. Each spread is one standard deviation over its ensemble of functionals, with the structures and densities held.", "The crystal was relaxed again in BEEF-vdW, and its volume grew by 16.3%."], "by_quantity": ["formation energy: BEEF-vdW, with its ensemble's spread"], "in_general": "The crystal, its elements and competing phases are relaxed in BEEF-vdW, which has an ensemble of variants (Wellendorff et al., 2012). All variants are GGAs with the same dispersion, so their spread misses shared errors. Of our 124 nonmagnetic compounds, 65% had a measured enthalpy within one spread. BEEF-vdW's formation enthalpies averaged 0.18 eV per atom too shallow for insulators, 0.12 for carbides, nitrides and borides, and about right for intermetallics. VASP gives the energies, their parts, forces and stresses, and ASE makes the ensemble's members from the parts. Our own scripts step the structures to their minima, take differences between phases, and work out the members' spread and shares."}, "notes": ["Energies in BEEF-vdW, by VASP. Each spread is one standard deviation over its ensemble of functionals, with the structures and densities held.", "It wasn't set against any competing phase."], "caution": "Some of these results are doubtful; see the notes after them.", "structure": {"cell": {"a": 5.626, "b": 4.752, "c": 11.34, "beta": 94.64}, "sites": [["H", "4e", 0.0297, 0.1471, 0.3235], ["H", "4e", 0.226, 0.0607, 0.962], ["H", "4e", 0.355, 0.0174, 0.6731], ["P", "4e", 0.2936, 0.6857, 0.8628], ["O", "4e", 0.1841, 0.113, 0.3747], ["O", "4e", 0.2098, 0.6799, 0.2467], ["O", "4e", 0.2231, 0.6442, 0.4722], ["O", "4e", 0.4321, 0.155, 0.6196]], "relaxed_in": "r²SCAN+rVV10", "starting_structure": "a calculated one from the Materials Project"}, "values": {"formation_energy_in_BEEF-vdW_in_eV_per_atom": "-1.46 (relaxed again to a c axis 6% longer than its ground state's)", "spread_of_the_formation_energy_over_BEEF-vdW's_ensemble_in_eV_per_atom": "0.108 (relaxed again to a c axis 6% longer than its ground state's)"}, "notes_on_the_results": {"notes": ["The crystal was relaxed again in BEEF-vdW, and its volume grew by 16.3%.", "Formation energy: −1.460 eV per atom, with a spread of 0.108, from H₂ molecules, black P (space group Cmce; measured enthalpies usually start from red P or else from white P, which lies higher) and O₂ molecules.", "In BEEF-vdW the crystal relaxed again to a c axis 6% longer than its ground state's. So a difference from a value for the ground state's structure may be partly the structure's."], "on_the_method": {"uncertainty_of_the_calculation": {"formation energy": "0.11 eV per atom"}}}, "run_times": {"this_calculation": ["VASP, BEEF-vdW single point (32 atoms, 18 k-points, light settings): 80 s on 32 vCPUs (AMD EPYC).", "The learned potential PET-OMat, finite-difference Hessian to precondition DFT's relaxation, 3 runs (32 atoms): 11 to 12 s each on 4 vCPUs (Intel Xeon), summing to 34 s.", "VASP, BEEF-vdW relaxation, 3 runs (32 atoms): from 1.8 min (18 k-points, 3 steps) to 12 min (18 k-points, 10 steps) on 32 vCPUs, summing to 17 min.", "VASP, BEEF-vdW single point with its error ensemble (32 atoms, 60 k-points): 81 s on 32 vCPUs (Intel Xeon).", "VASP, BEEF-vdW single point with its error ensemble, 3 runs: from 27 s (4 atoms, 216 k-points) to 4.4 min (2 atoms, 1 k-point, spin-polarised) on 16 vCPUs (AMD EPYC), summing to 7.2 min.", "Together these used 13 vCPU-hours."]}}